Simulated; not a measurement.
{"formula": "Cu(SeO2)2(AsF6)2", "space_group": "C2", "property": "relaxed structure and formation energy", "method": {"name": "r²SCAN", "program": "dft", "known_error": "On oxides and halides in our tests, it missed measured formation enthalpies by 0.07 eV per atom and volumes by 1% on average. Its competing phases and elements may have used any of our builds. Put on one zero, their energies agreed within 0.13 meV per atom in nine of ten, but about one magnetic run in fifty ended in another state."}, "notes": ["The hull is built from a list of measured and predicted phases of these elements, in the same method. Most of those were relaxed by a learned potential and then loosely by DFT, which in a few left the potential's cell as it was.", "In our tests the cohesive energies of 22 transition metals missed by 0.4 eV per atom on average, and a compound carries its elements' errors in proportion.", "A label such as Cu1 counts that element's sites, in the structure's order.", "Our list of phases has no other structure of this formula, so none was compared.", "r²SCAN binds monovalent Cu in oxides too weakly against divalent Cu and the metal, by about 0.1 eV for each Cu atom in our test against measurement. So it makes Cu₂O unstable against CuO and Cu, though the real one is stable.", "r²SCAN can choose the wrong magnetic order, or give one to a crystal that really has none."], "caution": "Some of these results are doubtful; see the notes after them.", "values": {"formation_energy_eV_per_atom": -1.741, "energy_above_hull_meV_per_atom": 14, "cohesive_energy_eV_per_atom": 3.48, "band_gap_eV": 1.4, "gap_is_direct": true, "least_direct_gap_eV": 1.4, "density_g_per_cm3": 3.65, "volume_Å3_per_atom": 14.36, "magnetic_order": "ferromagnetic", "kind_of_order_is_decided_in_this_method": false, "net_moment_μB_per_formula_unit": 1.0, "dimensions_of_bonding": 3, "is_polar": true, "nearest_neighbours_Å": {"Se–O": 1.59, "As–F": 1.71, "Cu–O": 1.9}, "neighbours": {"Cu1 and Cu2": "2 O at 1.90 to 1.91 Å and 4 F (2 at 1.96 to 1.98 and 2 at 2.32 to 2.36 Å) [CuO₂F₄ octahedron, uneven bonds, angles 82 to 100°]", "As1 and As2": "6 F at 1.71 to 1.82 Å [AsF₆ octahedron, angles 86 to 94°]", "Se1 and Se2": "2 O at 1.59 to 1.65 Å (110 to 111° apart)", "O1 and O2": "1 Se at 1.64 to 1.65 Å and 1 Cu at 1.90 to 1.91 Å (Se–O–Cu 135 to 147°)", "O3 and O4": "1 Se at 1.59 to 1.60 Å", "F1 and F5": "1 As at 1.81 to 1.82 Å and 1 Cu at 1.96 to 1.98 Å (As–F–Cu 153 to 163°)", "F2, F4, F6, F7, F8, F10, F11 and F12": "1 As at 1.71 to 1.74 Å", "F3 and F9": "1 As at 1.74 to 1.75 Å and 1 Cu at 2.32 to 2.36 Å (As–F–Cu 142 to 162°)"}, "lowest_mixture_of_other_formulas": [{"formula": "Cu(AsF6)F", "space_group": "Imma", "share_of_atoms": 0.429, "formation_energy_eV_per_atom": -2.128, "structure_is_from": "the Materials Project"}, {"formula": "(SeF3)(AsF6)", "space_group": "P2_1/c", "share_of_atoms": 0.262, "formation_energy_eV_per_atom": -2.081, "structure_is_by_analogy": true}, {"formula": "SeO2", "space_group": "P4_2/mbc", "share_of_atoms": 0.214, "formation_energy_eV_per_atom": -0.705, "structure_is_from": "the Materials Project"}, {"formula": "AsO2F", "space_group": "P-1", "share_of_atoms": 0.095, "formation_energy_eV_per_atom": -1.545, "structure_is_from": "our own calculations"}], "energy_above_that_mixture_meV_per_atom": 14}, "structure": {"cell": {"a": 14.616, "b": 8.917, "c": 11.74, "beta": 127.97}, "sites": [["Cu", "2a", 0, 0, 0], ["Cu", "2b", 0, 0.2528, 0.5], ["As", "4c", 0.0941, 0.3197, 0.8964], ["As", "4c", 0.2127, 0.5635, 0.6121], ["Se", "4c", 0.0718, 0.7973, 0.8194], ["Se", "4c", 0.2336, 0.0409, 0.683], ["O", "4c", 0.0266, 0.8424, 0.9127], ["O", "4c", 0.1049, 0.0972, 0.5394], ["O", "4c", 0.106, 0.944, 0.7745], ["O", "4c", 0.2013, 0.6737, 0.2028], ["F", "4c", 0.0227, 0.1547, 0.9005], ["F", "4c", 0.0273, 0.4239, 0.1673], ["F", "4c", 0.036, 0.2663, 0.7214], ["F", "4c", 0.1188, 0.5924, 0.4262], ["F", "4c", 0.1197, 0.412, 0.5875], ["F", "4c", 0.1304, 0.6817, 0.6334], ["F", "4c", 0.149, 0.3536, 0.0726], ["F", "4c", 0.1622, 0.472, 0.8897], ["F", "4c", 0.1974, 0.0252, 0.2029], ["F", "4c", 0.2009, 0.2088, 0.3653], ["F", "4c", 0.2105, 0.9349, 0.4093], ["F", "4c", 0.2153, 0.209, 0.9623]], "relaxed_in": "r²SCAN", "before_relaxation": {"source": "a calculated one from the Open Quantum Materials Database", "space_group": "Fdd2", "cell": {"a": 14.206, "b": 17.527, "c": 8.217}, "sites": [["Cu", "8a", 0, 0, 0], ["As", "16b", 0.0934, 0.1944, 0.9027], ["Se", "16b", 0.084, 0.1506, 0.4343], ["O", "16b", 0.0703, 0.104, 0.2671], ["O", "16b", 0.0846, 0.4683, 0.6622], ["F", "16b", 0.0012, 0.2032, 0.0416], ["F", "16b", 0.0139, 0.1863, 0.7427], ["F", "16b", 0.0618, 0.4405, 0.0159], ["F", "16b", 0.0729, 0.4523, 0.3149], ["F", "16b", 0.0929, 0.2961, 0.8802], ["F", "16b", 0.0953, 0.095, 0.9279]]}}, "notes_on_the_results": {"notes": ["DFT reaches this structure both by itself and after a learned potential has taken the relaxation's first steps. No distortion of lower symmetry was looked for, except any that an order of spins or orbitals brings, so the crystal may be unstable against one.", "The crystal's relaxation began in space group Fdd2 with 42 atoms in the primitive cell, and didn't keep that symmetry.", "Through its 2 O and 4 F, each Cu shares corners with 4 As. Through its 6 F, each As shares corners with 2 Cu. That count leaves out Se.", "The formation energy is relative to fcc Cu, black As (not its usual form), trigonal Se, O₂ molecules and F₂ molecules.", "The magnetic order is undecided, since the lowest states are too close to rank with confidence.", "The band gap is direct, at the zone-boundary point k = (1, 0, 0). Both edges of the gap belong to the minority spin. Here k is in the reciprocal axes of the conventional cell.", "Without a U, the gap in r²SCAN of a compound with moments on an open d shell can be several times too narrow."]}, "run_times": {"relaxation_and_ground_state": ["The learned potential PET-MAD, first guess at the structure, which DFT may not use (42 atoms): 16 s on 4 vCPUs (Intel Xeon).", "r²SCAN single point, 19 runs (spin-polarised): from 17 s (42 atoms, 16 k-points) to 7.3 min (84 atoms, 48 k-points) on 16 vCPUs, summing to 28 min.", "r²SCAN single point (42 atoms, 16 k-points, light settings): 26 s on 4 vCPUs (Intel Xeon).", "r²SCAN relaxation, 8 runs (spin-polarised): from 48 s (42 atoms, 16 k-points, 10 steps) to 6.2 min (84 atoms, 48 k-points, 2 steps) on 16 vCPUs, summing to 22 min.", "r²SCAN single point with band energies, 2 runs (42 atoms, 100 k-points, spin-polarised): 4.1 min (bands at 24 k-points) and 7.3 min (bands at 96 k-points) on 16 vCPUs (Intel Xeon).", "Together these used 16 vCPU-hours."]}}